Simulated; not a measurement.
{"formula": "NbCrGe", "space_group": "Pnma", "property": "orbital make-up of the electronic states", "method": {"name": "r²SCAN, with Löwdin's projections of the states", "program": "our DFT code", "known_error": "In our tests on 61 crystals, our DFT code and VASP agreed within 0.05 eV on a centre and 1 point on a share nine times in ten, but another choice of orbitals often changes a share by 10 to 60% of itself, and typically moves a centre by 0.1 eV, or by 0.3 for an early metal's d and 0.7 for a metal's p."}, "notes": ["Our DFT code projects the states on free atoms' orbitals, made orthogonal by Löwdin's method, and our own script averages over energy, so counts and shares are approximate.", "A shell's centre is the mean energy of the middle 80% of its filled states, over all its element's atoms, and its marks are the means around their 10% and 90% points. Its count includes its share of the bonds, so a formally empty shell has one too.", "Energies are from the Fermi level, and states are counted down to −17 eV. A shell may have gaps between its marks, so its centre is a mean and needn't be a level. Weight in a distant band can pull a mark far out, and the centre too.", "Densities of states are of both spins, and are converged to about 5%, except beside narrow peaks and in dips. Those at the Fermi level are averaged over about 0.1 eV, so beside a steep edge they take in its tail.", "The rest of the states lies in shells that aren't named, such as most elements' outer s, or in no orbital, as between the atoms. Most metals' empty p shells aren't projected on, so their neighbours' counts and shares take in part of that weight.", "The remaining notes are on the crystal's structure and ground state.", "r²SCAN can give a metal moments that are too large, or that the real one lacks, and can choose the wrong order.", "r²SCAN's large moments on Cr made several metals' volumes over 5% too large in our tests."], "structure": {"cell": {"a": 6.4, "b": 3.755, "c": 7.74}, "sites": [["Nb", "4c", 0.0358, 0.25, 0.1738], ["Cr", "4c", 0.1364, 0.25, 0.5553], ["Ge", "4c", 0.2551, 0.25, 0.8641]], "relaxed_in": "r²SCAN", "starting_structure": "a calculated one from the Alexandria database"}, "values": {"filled_shells": {"Nb 4d": {"electrons_per_atom": 4.3, "centre_eV": -2.49, "lower_mark_eV": -6.0, "upper_mark_eV": -0.7}, "Cr 3d": {"electrons_per_atom": 5.0, "centre_eV": -2.26, "lower_mark_eV": -4.4, "upper_mark_eV": -0.8}, "Ge 4s": {"electrons_per_atom": 1.3, "centre_eV": -9.83, "lower_mark_eV": -10.7, "upper_mark_eV": -6.9}, "Ge 4p": {"electrons_per_atom": 3.1, "centre_eV": -3.76, "lower_mark_eV": -5.6, "upper_mark_eV": -1.6}}, "states_at_the_fermi_level_per_eV_per_atom": 0.24, "mean_states_per_eV_per_atom_in_ranges_from_the_fermi_level": {"−1.5 to 0 eV": 0.67, "−0.3 to 0 eV": 0.32, "0 to 0.3 eV": 0.43, "0 to 1.5 eV": 0.77}, "shares_at_the_fermi_level_percent": {"Nb 4d": 49, "Cr 3d": 39, "Ge 4p": 6, "Ge 4s": 1, "the rest": 5}, "states_at_the_fermi_level_per_eV_per_atom_of_its_element": {"Nb 4d": 0.35, "Cr 3d": 0.28, "Ge 4s": 0.005, "Ge 4p": 0.046}}, "ground_state": {"method": "r²SCAN", "program": "our DFT code", "energy_above_hull_meV_per_atom": 0, "magnetic_order": "antiferromagnetic"}, "notes_on_the_results": {"notes": ["Within 1.5 eV of the Fermi level the density of states, per eV and atom and averaged over about 0.1 eV, is highest (1.13) at +0.75 eV. Within 1.5 eV of the Fermi level it is lowest (0.24) at −0.05 eV."]}, "run_times": {"this_property": ["Our DFT code, r²SCAN single point with density of states (12 atoms, 300 k-points, 1,620-point k-mesh for the density of states, spin-polarised): 1.9 min on 16 vCPUs (AMD EPYC)."]}}